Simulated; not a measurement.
{"formula": "Tl2AgRuCl6", "space_group": "C2/m", "property": "electric field gradients and quadrupole couplings", "method": {"name": "r²SCAN+rVV10", "program": "dft", "known_error": "In our tests on 74 crystals, none a known magnet or with a U, 83 quadrupole couplings lay typically 10% from the measured ones, but small ones can be far off, and in four salts with nearly degenerate d orbitals Fe's Mössbauer splittings were mostly 1.6 to 3 times too large."}, "notes": ["The gradients are for atoms at rest. Vzz is the tensor's principal value of largest size. A coupling is the size of eQVzz/h, for the isotope's tabulated quadrupole moment Q (Stone, IAEA, INDC(NDS)-0833, 2021). A site's number counts its element's sites in the structure's order.", "Spin–orbit coupling is left out, which can move the gradients at and beside Tl. In our tests it moved some heavy elements' by next to nothing, and Bi's in Bi₂Se₃ by over half.", "We haven't compared a gradient at Tl1 and Tl2 with measurement, so the known error doesn't cover it.", "The gradients are those of the magnetic state, whose order, uneven filling of the orbitals or slight distortion can give a site a gradient or an asymmetry that the structure's symmetry forbids. Where it makes a site's atoms differ, the largest is given. An NQR line leaves out the hyperfine field of that order, which would split it.", "The remaining notes are on the crystal's structure and ground state.", "Without a U, the gap in r²SCAN+rVV10 of a compound with moments on an open d shell can be several times too narrow.", "The magnetic orders were compared without spin–orbit coupling, which is strong on Ru, and can change which is lowest.", "r²SCAN+rVV10 can choose the wrong magnetic order, or give one to a crystal that really has none."], "caution": "The crystal's structure or ground state is in some doubt; see the notes after the results.", "structure": {"cell": {"a": 11.809, "b": 6.873, "c": 12.86, "beta": 108.43}, "sites": [["Tl", "4i", 0.1326, 0, 0.4025], ["Tl", "4i", 0.3056, 0, 0.8639], ["Ag", "4i", 0.4077, 0, 0.2255], ["Ru", "2a", 0, 0, 0], ["Ru", "2d", 0, 0.5, 0.5], ["Cl", "4i", 0.165, 0, 0.1618], ["Cl", "4i", 0.3789, 0, 0.6177], ["Cl", "8j", 0.0946, 0.2396, 0.9236], ["Cl", "8j", 0.1204, 0.2566, 0.6118]], "relaxed_in": "r²SCAN+rVV10", "starting_structure": "a calculated one from the Alexandria database"}, "values": {"sites": {"Tl1": {"Vzz_1e21_V_per_m2": -4.64, "asymmetry": 0.55}, "Tl2": {"Vzz_1e21_V_per_m2": -3.05, "asymmetry": 0.75}, "Ag": {"Vzz_1e21_V_per_m2": -1.85, "asymmetry": 0.18}, "Ru1": {"Vzz_1e21_V_per_m2": -17.4, "asymmetry": 0.08, "isotope": "101Ru", "quadrupole_coupling_size_MHz": 194, "highest_NQR_line_MHz": 58.1}, "Ru2": {"Vzz_1e21_V_per_m2": -16.4, "asymmetry": 0.69, "isotope": "101Ru", "quadrupole_coupling_size_MHz": 183, "highest_NQR_line_MHz": 50.9}, "Cl1": {"Vzz_1e21_V_per_m2": 14.2, "asymmetry": 0.15, "Vzz_axis": "towards a neighbouring Ru", "isotope": "35Cl", "quadrupole_coupling_size_MHz": 28.0, "highest_NQR_line_MHz": 14.0}, "Cl2": {"Vzz_1e21_V_per_m2": 11.8, "asymmetry": 0.64, "Vzz_axis": "towards a neighbouring Ru", "isotope": "35Cl", "quadrupole_coupling_size_MHz": 23.4, "highest_NQR_line_MHz": 12.5}, "Cl3": {"Vzz_1e21_V_per_m2": 15.3, "asymmetry": 0.1, "Vzz_axis": "towards a neighbouring Ru", "isotope": "35Cl", "quadrupole_coupling_size_MHz": 30.2, "highest_NQR_line_MHz": 15.1}, "Cl4": {"Vzz_1e21_V_per_m2": 12.2, "asymmetry": 0.22, "Vzz_axis": "towards a neighbouring Ru", "isotope": "35Cl", "quadrupole_coupling_size_MHz": 24.1, "highest_NQR_line_MHz": 12.2}}}, "ground_state": {"method": "r²SCAN+rVV10", "program": "dft", "energy_above_hull_meV_per_atom": 18, "magnetic_order": "antiferromagnetic"}, "notes_on_the_results": {"notes": ["By Löwdin's projections, Cl1's p orbital along the axis of Vzz holds 1.65 electrons, and the two across it 1.88 each on average; Cl3's p orbital along the axis of Vzz holds 1.66 electrons, and the two across it 1.88 each on average; Cl4's p orbital along the axis of Vzz holds 1.66 electrons, and the two across it 1.86 each on average. These counts move charge from anions to cations, so they compare only between sites with like neighbours, and to about 0.03 electron. In our tests such counts followed large changes of a gradient, but not always those of about 10%.", "The remaining notes are on the crystal's structure and ground state.", "The crystal's relaxation began in space group R-3m with 20 atoms in the primitive cell, and didn't keep that symmetry.", "The ground state's band edges weren't searched for again with spin–orbit coupling, so its gap with that may be too wide."]}, "run_times": {"this_property": ["r²SCAN+rVV10 single point with electric field gradients (40 atoms, 48 k-points, spin-polarised): 1.8 min on 16 vCPUs (Intel Xeon).", "r²SCAN+rVV10 single point (40 atoms, 48 k-points, spin-polarised): 2.2 min on 16 vCPUs (Intel Xeon).", "Together these used 64 vCPU-minutes."]}}